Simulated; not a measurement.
{"formula": "CaZnSn", "space_group": "P6_3mc", "property": "Mössbauer parameters", "of": {"nucleus": "119Sn"}, "method": {"name": "r²SCAN", "program": "dft", "known_error": "In our tests its isomer shifts missed 27 measured ones by 0.12 mm/s on average, and its splittings were typically a quarter off, and too large for tin(II)."}, "notes": ["The parameters are for atoms at rest. The splitting has the sign of eQVzz, for the excited nucleus's tabulated quadrupole moment Q of −132 mb (Stone, IAEA, INDC(NDS)-0833, 2021).", "The isomer shift is against CaSnO₃ or SnO₂, from the density at the nucleus by a straight line that is fitted to measured shifts. How well it ranks similar crystals hasn't been tested.", "Spin–orbit coupling is left out, which can move the gradients at and beside Sn. In our tests it moved some heavy elements' by next to nothing, and Bi's in Bi₂Se₃ by over half."], "values": {"sites": {"Sn": {"isomer_shift_mm_per_s": 1.8, "quadrupole_splitting_mm_per_s": -0.31, "Vzz_1e21_V_per_m2": 3.75, "asymmetry": 0, "Vzz_axis": "along c (towards a neighbouring Zn)"}}}, "structure": {"cell": {"a": 4.644, "c": 7.58}, "sites": [["Ca", "2a", 0, 0, 0], ["Zn", "2b", "1/3", "2/3", 0.1885], ["Sn", "2b", "1/3", "2/3", 0.7804]], "relaxed_in": "r²SCAN", "starting_structure": "a measured one from the Crystallography Open Database"}, "ground_state": {"method": "r²SCAN", "program": "dft", "energy_above_hull_meV_per_atom": 0, "magnetic_order": "none"}, "notes_on_the_results": {"notes": ["By Löwdin's projections, Sn's valence shell holds 1.51 s and 3.73 p electrons, of which the p orbital along the axis of Vzz holds 1.21 electrons, and the two across it 1.26 each on average. These counts move charge from anions to cations, so they compare only between sites with like neighbours, and to about 0.03 electron. So small an imbalance says little about the gradient. In a few test crystals an s electron was worth about +3.6 mm/s of shift, and a p electron −0.4."]}, "run_times": {"this_property": ["r²SCAN single point with electric field gradients, 2 runs (6 atoms): 20 s (1,764 k-points) and 27 s (3,300 k-points) on 4 vCPUs (AMD EPYC).", "r²SCAN single point (6 atoms, 847 k-points): 11 s on 4 vCPUs (AMD EPYC).", "Together these used 3.9 vCPU-minutes."]}}